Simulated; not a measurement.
{"formula": "Y2FeRh2Ir2B4", "space_group": "Fmmm", "property": "orbital make-up of the electronic states", "method": {"name": "r²SCAN, with Löwdin's projections of the states", "program": "our DFT code", "known_error": "In our tests on 61 crystals, our DFT code and VASP agreed within 0.05 eV on a centre and 1 point on a share nine times in ten, but another choice of orbitals often changes a share by 10 to 60% of itself, and typically moves a centre by 0.1 eV, or by 0.3 for an early metal's d and 0.7 for a metal's p."}, "notes": ["Our DFT code projects the states on free atoms' orbitals, made orthogonal by Löwdin's method, and our own script averages over energy, so counts and shares are approximate.", "A shell's centre is the mean energy of the middle 80% of its filled states, over all its element's atoms, and its marks are the means around their 10% and 90% points. Its count includes its share of the bonds, so a formally empty shell has one too.", "Energies are from the Fermi level, and states are counted down to −12 eV, or −17 for Y 4d and B 2p. A shell may have gaps between its marks, so its centre is a mean and needn't be a level. Weight in a distant band can pull a mark far out, and the centre too.", "Densities of states are of both spins, and are converged to about 5%, except beside narrow peaks and in dips. Those at the Fermi level are averaged over about 0.1 eV, so beside a steep edge they take in its tail.", "The rest of the states lies in shells that aren't named, such as most elements' outer s, or in no orbital, as between the atoms. Most metals' empty p shells aren't projected on, so their neighbours' counts and shares take in part of that weight.", "The d shell of Y is wide enough to take in part of the neighbours' states, so its weight in the filled states and at the Fermi level can be too high.", "These states are calculated without spin–orbit coupling, which would split Ir 5d.", "The remaining notes are on the crystal's structure and ground state.", "r²SCAN puts the magnetic metals Cr, Fe and Co too low in energy beside many of their compounds, so one that has been made can seem unstable, most of all where that element is among its competing phases."], "structure": {"cell": {"a": 5.431, "b": 9.349, "c": 11.288}, "sites": [["Y", "8i", 0, 0, 0.3614], ["Fe", "4a", 0, 0, 0], ["Rh", "8f", 0.25, 0.25, 0.25], ["Ir", "8e", 0.25, 0.25, 0], ["B", "16m", 0, 0.1488, 0.1289]], "relaxed_in": "r²SCAN", "starting_structure": "a calculated one from the Open Quantum Materials Database"}, "values": {"filled_shells": {"Y 4d": {"electrons_per_atom": 2.0, "centre_eV": -3.14, "lower_mark_eV": -7.5, "upper_mark_eV": -0.8}, "Fe 3d": {"electrons_per_atom": 6.9, "centre_eV": -1.7, "lower_mark_eV": -4.6, "upper_mark_eV": -0.4}, "Rh 4d": {"electrons_per_atom": 8.2, "centre_eV": -3.83, "lower_mark_eV": -6.5, "upper_mark_eV": -1.7}, "Ir 5d": {"electrons_per_atom": 7.8, "centre_eV": -3.66, "lower_mark_eV": -6.9, "upper_mark_eV": -1.2}, "B 2p": {"electrons_per_atom": 2.5, "centre_eV": -4.23, "lower_mark_eV": -6.9, "upper_mark_eV": -1.3}}, "states_at_the_fermi_level_per_eV_per_atom": 0.17, "mean_states_per_eV_per_atom_in_ranges_from_the_fermi_level": {"−1.5 to 0 eV": 0.63, "−0.3 to 0 eV": 0.21, "0 to 0.3 eV": 0.17, "0 to 1.5 eV": 0.41}, "shares_at_the_fermi_level_percent": {"Fe 3d": 30, "Y 4d": 23, "B 2p": 16, "Rh 4d": 12, "Ir 5d": 11, "the rest": 9}, "states_at_the_fermi_level_per_eV_per_atom_of_its_element": {"Y 4d": 0.21, "Fe 3d": 0.55, "Rh 4d": 0.11, "Ir 5d": 0.1, "B 2p": 0.073}}, "ground_state": {"method": "r²SCAN", "program": "our DFT code", "energy_above_hull_meV_per_atom": 63, "magnetic_order": "none"}, "notes_on_the_results": {"notes": ["Within 1.5 eV of the Fermi level the density of states, per eV and atom and averaged over about 0.1 eV, is highest (1.20) at the lower end of that range. Within 1.5 eV of the Fermi level it is lowest (0.16) at +0.10 eV."]}, "run_times": {"this_property": ["Our DFT code, r²SCAN single point with density of states (11 atoms, 8×8×8 k-mesh, 15×15×15 k-mesh for the density of states): 35 s on 16 vCPUs (AMD EPYC)."]}}